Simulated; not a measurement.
{"formula": "LuIr2", "space_group": "Fd-3m", "property": "optical response and colour of a metal", "method": {"name": "r²SCAN", "program": "dft", "known_error": "In our tests on 21 metals, its reflectance near 633 nm missed the measured one by 4 percentage points in the median, but by 19 to 28 in copper, TiN and AuAl₂, and in an earlier test by 38 in VN."}, "notes": ["The spectrum is that of independent particles, without local fields or spin–orbit coupling. The free electrons' damping isn't calculated, but taken as 0.1 eV. The transitions between bands are smeared by 0.1 eV, and their lifetimes, which would smooth peaks and dips, are left out.", "A reflectance is a flat surface's at normal incidence, and the colour is that of its mirror reflection in daylight. They and ε are means over polarisations. The film is free-standing and has that mean ε, and the sunlight is AM1.5G. The sphere is far smaller than the wavelength, and a value for a range is a mean over photon energy. The dip is the lowest clear local minimum from 390 to 750 nm, and its place is only rough.", "The lowest plasmon is taken as the first energy at which ε₁ rises through zero with an ε₂ under 2, or under 5 if that zero is sharp. The strongest peak of energy loss can lie far higher. Over 8 eV ε₁ often grazes zero, so the plasmon can be many eV wide, and another zero could have counted. Its energy hasn't been tested against measurement.", "The remaining notes are on the crystal's structure and ground state.", "A real form can lie above another if it is made at high pressure or temperature. DFT can also misrank two forms, as r²SCAN puts rutile above anatase, and hcp Co above bcc."], "caution": "The crystal's structure or ground state is in some doubt; see the notes after the results.", "structure": {"origin_choice": 2, "cell": {"a": 7.463}, "sites": [["Lu", "8a", 0.125, 0.125, 0.125], ["Ir", "16d", 0.5, 0.5, 0.5]], "relaxed_in": "r²SCAN", "starting_structure": "a measured one from the Crystallography Open Database"}, "values": {"unscreened_plasma_energy_of_free_electrons_eV": 2.85, "lowest_plasmon_eV": 15.72, "interband_onset_eV": null, "reflectance_percent": {"450 nm": 65, "550 nm": 67, "633 nm": 65, "650 nm": 64}, "permittivity_at_633_nm": {"ε1": -2.2, "ε2": 40}, "dip_in_reflectance": {"wavelength_nm": 700, "reflectance_percent": 60}, "interband_ε2": {"0.5 eV": 74, "0.75 eV": 76, "1 eV": 70, "1.25 eV": 49, "1.5 eV": 38, "2 eV": 39, "3 eV": 14, "5 eV": 7.1}, "plasmonic_quality_−ε1/ε2_at_633_nm": 0.05, "colour_CIELAB": {"L*": 85, "a*": 0, "b*": 0, "C*": 1}, "sunlight_absorbed_by_an_opaque_piece_percent": 34, "daylight_through_a_10_nm_film_percent": 12, "absorption_of_a_small_sphere_in_water_um2_per_um3": {"400 to 700 nm": 11, "700 to 1350 nm": 3.3}, "mean_interband_ε2_from_800_to_2500_nm": 62}, "ground_state": {"method": "r²SCAN", "program": "dft", "energy_above_hull_meV_per_atom": 21, "magnetic_order": "none"}, "notes_on_the_results": {"notes": ["The mean ε₁ first rises through zero at 0.38 eV, but with an ε₂ of 102 that is too damped to count as a plasmon. The lowest zero that is sharp, or has little loss, is the plasmon at 15.72 eV.", "The mean ε₂ of the transitions between bands is already over 1 at 0.3 eV, the lowest energy that is looked at, so no onset is given. A clear window, in which it stays under 1 just above the plasmon, is looked for only where the plasmon lies under 5 eV.", "The absorption of a small sphere of it in water has no strong, clear peak between 0.5 and 5 eV, but rises to 75 μm² per μm³ by 5 eV. The sphere's plasmon needs ε₁ near −3.5 and a small ε₂.", "The remaining notes are on the crystal's structure and ground state.", "The crystal lies 21 meV per atom above another structure of this formula, one from OQMD in space group P6_3/mmc.", "Spin–orbit coupling takes the ground state's density of states at the Fermi level from 0.55 to 0.68 per eV per atom."]}, "run_times": {"this_property": ["r²SCAN single point with independent-particle optics (6 atoms, 8×8×8 k-mesh, 62 empty bands): 4.0 min on 4 vCPUs (AMD EPYC)."]}}